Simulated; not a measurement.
{"film": "amorphous Ga–Zn oxide (Ga:Zn = 1:1)", "defect": "an oxygen vacancy", "method": "Plane-wave PAW DFT in VASP 6.6.1, with the potentials In_d, Ga_d_GW, Zn, O and H, at 450 eV, in a periodic amorphous cell of about 72 metal atoms, made self-consistent at the one k-point (¼, ¼, ¼). Each run begins with a rough one in PBEsol, which in a charged cell gives a BRMIX warning, as it starts from neutral atoms. Every run is a single point at a structure that r²SCAN relaxed in our DFT code, in a cell that a learned potential had quenched. A defect's structure is a minimum from a search about one site. It needn't be the lowest there, nor its charge the stable one. The cell has one defect for about 100 O, and a uniform background cancels any charge. Its O are matched to the perfect film's by the least movement, which also names any vacant site, and a distance from the defect is from the nearest of that site and its H. r²SCAN and LAK are meta-GGAs, and HSE06 is a screened hybrid. A quadrupole coupling, as NMR sees it, is C_Q = eQV_zz/h, where V_zz is the largest principal value in size of the electric field gradient at the nucleus, with the atoms at rest and no spin. η is that tensor's asymmetry, from 0 to 1, and near 1 the sign of C_Q means little. Q is 2.85783 for ²H, −25.58 for ¹⁷O, 772 for ¹¹⁵In, 107 for ⁷¹Ga and 122 for ⁶⁷Zn, in mb (Pyykkö, Mol. Phys. 116, 1328, 2018), the last good to 8%. The cores are frozen, so their polarisation is left out. The atoms described are any H, any hydroxyl's O, the nearest metal to any H on metal and, where electrons are trapped, the nearby metal or pair of metals whose spheres gain most s electrons in r²SCAN. Beside an H, those must also match the metals that hold the electrons in our DFT code. If that leaves no O or no metal, the most changed one is added, which is that within 4 Å whose 1s level the defect moves most, up or down. In, Ga and Zn count as bonded to O within 2.65, 2.35 and 2.5 Å, and to H within 2.45, 2.2 and 2.25, and H to O within 1.3.", "film's_making": "The film is modelled by 8 cubic, periodic and stoichiometric cells of 162 atoms, with no surface and no hydrogen of their own. A learned potential cooled each from a melt, at 10 K/ps from 1,900 to 700 K, at no pressure. r²SCAN relaxed the cells to zero pressure, though a cube keeps a shear stress of about 1 GPa, and aged them: it put a vacancy (neutral, and +2) or a proton at each O, or a hydride beside each metal atom, relaxed, undid that and relaxed again, and kept any form that was over 0.04 eV lower with no O–O or metal–metal bond. A wider search can still find lower ones. A sputtered or ALD film isn't made so, and its structure may differ.", "known_errors": "Against PySCF's r²SCAN with all electrons in 11 small molecules, the gradients at In, Ga and Zn were on average 10 to 12% too small with the usual potentials, and 2 to 4% with semicore ones, which free the next s and p shells. With either they were about 4% too small at O, and 3% too large at H. In four cells of amorphous InGaZnO₄, semicore potentials raised In's by 10%, Ga's by 9% and Zn's by 4%. No value here is corrected for that. In five defects' cells with the usual potentials, a cutoff of 600 eV or four k-points moved an element's in r²SCAN by under 1% on average. No larger cell was tried, and no second code has repeated a film.", "lab_check": "Against seven measured couplings of Zn, Ga and O in crystalline oxides and hydroxides, r²SCAN's median miss was 20%, which misses our bar of 15%, LAK's 20% and HSE06's 18%. r²SCAN's were 20 to 26% too small at three Ga, 43% at the one Zn, and up to 17% too large at three O. With semicore potentials, which we tried afterwards, its median miss was 18%. We found none at In or H, or in a film.", "series": "Quadrupole couplings: oxygen vacancies in amorphous Ga–Zn oxide (Ga:Zn = 1:1)", "cell": {"name": "cell 4, site 72", "atoms_with_no_defect": "Ga36 Zn36 O90", "side_Å": 12.64, "film's_density_g/cm³": 5.17}, "charge": "0", "metals_about_the_vacant_site_in_the_perfect_film": "Ga2Zn", "atoms_within_4_Å_of_the_defect_or_described_below,_by_their_numbers_in_this_cell,_xyz_in_Å": "the vacant site: 0.00 0.00 0.00; Ga 19: 0.81 -0.47 0.81; Ga 13: -1.40 0.66 -0.29; Zn 39: 1.14 1.55 -0.81; O 142: 1.58 -1.93 0.08; O 124: 2.19 0.81 0.99; O 120: -0.04 1.39 -2.29; O 110: 0.28 -0.79 2.56; Zn 62: -1.54 -1.30 1.92; O 98: -2.58 0.10 1.05; O 130: -2.34 -0.12 -1.78; O 73: -1.86 2.47 -0.67; Ga 1: -1.02 0.07 -3.08; O 138: -0.87 -3.07 1.27; Zn 42: 0.47 -3.42 -0.25; O 128: 1.13 3.30 0.09; Zn 68: 1.80 2.62 1.82; O 106: 3.01 1.82 -1.38; Ga 15: 3.75 0.73 -0.01; O 145: 0.46 2.13 3.16; Ga 9: 0.79 0.44 3.84; Ga 0: -0.83 3.19 -2.22", "nuclei": [{"nucleus": "¹⁷O of atom 130", "is": "the most changed O within 4 Å", "neighbours_(and_how_many_O_each_metal_has)": "Ga at 1.87 Å (4 O), Ga at 1.93 Å (3 O), Zn at 2.10 Å (4 O)", "from_the_defect_Å": 2.94, "in_the_perfect_film": "Ga at 1.89 Å (4 O), Ga at 1.90 Å (4 O), Zn at 2.14 Å (4 O), Zn at 2.28 Å (5 O)", "moved_from_there_Å": 0.24, "in_the_perfect_film_in_r²SCAN": {"C_Q_MHz": 3.0, "η": 0.92}, "C_Q_MHz": {"r²SCAN": 3.97, "LAK": 3.74, "HSE06": 4.11}, "η": {"r²SCAN": 0.71, "LAK": 0.72, "HSE06": 0.7}}, {"nucleus": "⁷¹Ga of atom 13", "is": "a metal with a share of the trapped electrons", "neighbours": "O at 1.87, 1.90 and 1.93 Å; nearest metal Ga at 2.71 Å", "from_the_defect_Å": 1.58, "in_the_perfect_film": "O at 1.84, 1.85, 1.85 and 1.89 Å; nearest metal Zn at 2.84 Å", "moved_from_there_Å": 0.29, "s_electrons_gained_in_r²SCAN": 0.08, "in_the_perfect_film_in_r²SCAN": {"C_Q_MHz": -10.2, "η": 0.08}, "C_Q_MHz": {"r²SCAN": -12.6, "LAK": -13.9, "HSE06": -13.4}, "η": {"r²SCAN": 0.89, "LAK": 0.81, "HSE06": 0.86}}, {"nucleus": "⁷¹Ga of atom 19", "is": "a metal with a share of the trapped electrons", "neighbours": "O at 1.81, 1.86 and 1.88 Å; nearest metal Zn at 2.60 Å", "from_the_defect_Å": 1.24, "in_the_perfect_film": "O at 1.78, 1.83, 1.84 and 1.89 Å; nearest metal Zn at 2.81 Å", "moved_from_there_Å": 0.66, "s_electrons_gained_in_r²SCAN": 0.05, "in_the_perfect_film_in_r²SCAN": {"C_Q_MHz": 18.0, "η": 0.93}, "C_Q_MHz": {"r²SCAN": -11.7, "LAK": 11.7, "HSE06": -12.4}, "η": {"r²SCAN": 0.93, "LAK": 0.99, "HSE06": 0.92}}], "other_atoms_within_4_Å": {"columns": "the atom (and its neighbours), its distance from the defect in Å, C_Q in MHz in the perfect film in r²SCAN, the same here in r²SCAN, LAK and HSE06, and η here in r²SCAN", "rows": ["Zn 39 (4 O) 2.09 -19.8 -19.7 -19.9 -20.5 0.74", "O 142 (GaZn2) 2.50 3.80 4.29 3.80 4.56 0.92", "O 124 (Ga2Zn2, was Ga2Zn) 2.53 3.71 2.97 2.78 3.11 0.83", "O 120 (Ga2Zn) 2.68 -4.47 4.94 4.69 5.01 0.82", "O 110 (Ga2Zn) 2.70 3.91 -4.25 -4.01 -4.43 0.91", "Zn 62 (4 O) 2.78 19.2 17.1 17.3 17.2 0.90", "O 98 (Ga2Zn) 2.79 4.62 4.39 4.10 4.57 0.60", "O 73 (Ga3) 3.16 5.08 5.61 5.29 5.74 0.42", "Ga 1 (4 O) 3.25 19.1 15.5 15.4 16.1 0.88", "O 138 (GaZn3) 3.43 1.70 2.15 2.10 2.17 0.78", "Zn 42 (4 O) 3.46 -34.3 -28.3 -28.5 -29.1 0.80", "O 128 (GaZn3) 3.48 3.71 3.39 3.16 3.53 0.48", "Zn 68 (4 O) 3.66 15.6 19.6 19.7 20.0 0.74", "O 106 (Ga2Zn2) 3.78 2.75 2.71 2.45 2.88 0.49", "Ga 15 (4 O) 3.82 -18.6 19.9 20.0 20.8 0.92", "O 145 (Ga2Zn) 3.84 5.80 5.71 5.34 5.91 0.67", "Ga 9 (4 O) 3.94 9.5 -9.7 -9.7 -10.1 0.84", "Ga 0 (5 O) 3.98 -17.2 -16.1 -16.3 -16.9 0.30"]}, "run_times": ["r²SCAN ground state, with core levels and field gradients, in VASP, 2 runs (161 to 162 atoms): 352 to 617 s each on 16 vCPUs (AMD EPYC).", "LAK ground state, with core levels and field gradients, in VASP (161 atoms): 607 s on 16 vCPUs (AMD EPYC).", "HSE06 ground state, with core levels and field gradients, in VASP (161 atoms): 3,369 s on 16 vCPUs (AMD EPYC)."]}